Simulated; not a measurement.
{"formula": "La2Be2GeO7", "space_group": "P-42_1m", "property": "piezoelectric response", "method": {"name": "r²SCAN, from the Berry phases and stresses of strained cells, the Born charges and the vibrations at Γ, at 0 K", "program": "dft", "known_error": "In our tests of r²SCAN on three crystals like wurtzite, d₃₃ was 2 to 20% from the measured one, and a soft crystal's coefficients, or those whose electrons' and atoms' parts largely cancel, can be much further off."}, "notes": ["The coefficients are the independent ones of one domain, in Voigt's notation, with x along a and y in the plane of a and b. e is for a held strain, and d for a free crystal. Both change sign in the inverted crystal.", "The remaining notes are on the crystal's structure and ground state.", "The gap in r²SCAN is typically 20 to 30% too narrow, by our tests."], "structure": {"cell": {"a": 7.682, "c": 4.959}, "sites": [["La", "4e", 0.1608, 0.6608, 0.498], ["Be", "4e", 0.3672, 0.8672, 0.0372], ["Ge", "2a", 0, 0, 0], ["O", "2c", 0, 0.5, 0.8357], ["O", "4e", 0.3577, 0.8577, 0.7191], ["O", "8f", 0.077, 0.1735, 0.803]], "relaxed_in": "r²SCAN", "starting_structure": "a measured one from the Crystallography Open Database"}, "values": {"largest_longitudinal_e_C_per_m2": 0.2, "largest_longitudinal_d_pC_per_N": 1.3, "largest_shear_d_pC_per_N": 2.5, "size_of_hydrostatic_d_pC_per_N": 0.0, "largest_longitudinal_g_mV_m_per_N": 11.9, "largest_thickness_coupling_k2_percent": 0.1, "largest_shear_thickness_coupling_k2_percent": 0.4, "largest_clamped_film_e31f_C_per_m2": 0.23, "largest_harvesting_figure_GPa": 0.54, "e_C_per_m2": {"e14": 0.16, "e36": 0.21}, "d_pC_per_N": {"d14": 2.2, "d36": 2.5}, "elastic_constants_GPa": {"C11": 264, "C12": 113, "C13": 96.4, "C33": 235, "C44": 70.9, "C66": 84.8}}, "ground_state": {"method": "r²SCAN", "program": "dft", "energy_above_hull_meV_per_atom": 0, "magnetic_order": "none"}, "notes_on_the_results": {"notes": ["The longitudinal e is largest in size along (x, y, z) = (0.58, 0.58, 0.58), at +0.20 C/m². Of that, +0.05 comes from the electrons with the atoms held, and +0.15 from the atoms' shifts, to which the vibration at 167 cm⁻¹ (44% La, 30% Ge and 22% O, by kinetic energy) gives +0.11.", "A plate's most nearly longitudinal thickness vibration has a coupling k² of up to 0.1%, with the plate's normal along (x, y, z) = (0.55, 0.55, 0.63). Along it, the static permittivity with the cell held is 12.5, and the stiffness against stretching is 251 GPa. A shear thickness vibration's k² is up to 0.4%, with the normal along (x, y, z) = (0.66, 0.00, 0.75). Its motion is along (x, y, z) = (0.00, 1.00, 0.00), with an e of 0.18 C/m² in size and a stiffness at zero field of 77.0 GPa. The static permittivity along that normal is 11.9.", "In a film that its substrate holds in the plane, the transverse coefficient e₃₁,f, which is the charge on its faces for a stretch in the plane, is up to 0.23 C/m² in size, with the film's normal along (x, y, z) = (0.40, 0.40, 0.83). With that normal, e₃₁,f is −0.23 C/m² for a stretch along (x, y, z) = (0.71, −0.71, 0.00), against −0.03 for one across that. Of the −0.23, −0.08 comes from the electrons with the atoms held, and −0.15 from the atoms' shifts, which follow the vibration at 191 cm⁻¹ (47% La, 28% Ge and 25% O, by kinetic energy). The harvesting figure e₃₁,f²/ε is up to 0.54 GPa, with the normal along (x, y, z) = (0.33, 0.33, 0.88), where the film's relative permittivity is 11.2.", "In size, the largest longitudinal d is 1.3 pC/N, along (x, y, z) = (0.58, 0.58, 0.58). The largest voltage coefficient g of a plate with electrodes on its faces, which is d over the free crystal's permittivity, both along its normal, is 11.9 mV m/N, along (x, y, z) = (0.56, 0.56, 0.62). The largest shear coefficient of any cut is 2.5 pC/N in size, with the field along c, and the shear in the plane normal to the field. The crystal isn't polar, so an equal pressure on all sides gives no polarisation."]}, "run_times": {"this_property": ["r²SCAN DFPT Γ-point phonons, permittivity and Born charges with their ground state (24 atoms, 45 k-points, further k-points of its own for the field's response): 57 s on 16 vCPUs (AMD EPYC).", "r²SCAN single point with Berry-phase polarisation, 3 runs (24 atoms, 80 k-points): 27 to 30 s each on 4 vCPUs (AMD EPYC), summing to 87 s.", "r²SCAN single point with Berry-phase polarisation, 2 runs (24 atoms, 80 k-points): 12 to 14 s each on 16 vCPUs (AMD EPYC).", "Together these used 28 vCPU-minutes."]}}